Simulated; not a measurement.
{"formula": "Sr3LaP3", "space_group": "P2_13", "property": "surface energy and band edges", "of": {"face": "(1 1 0)", "termination": "P, with Sr2P at 0.70 Å beneath it as cut"}, "method": {"name": "r²SCAN+rVV10 on a slab, with HSE06 for the band edges that are marked so", "program": "dft", "known_error": "In our tests on ten faces, ionisation energies were on average 0.4 eV off in HSE06 and 0.8 in r²SCAN, and up to 1.1 and 1.7 too low (MgO), and seven faces' affinities 0.3 and 0.4 eV off on average, and up to 0.9 and 1.2; the surface energy is untested."}, "notes": ["The band edges are the crystal's own, and leave out the face's states in the gap.", "The cut parts a slightly buckled plane of atoms, and a face that ends in the whole plane can have very different values.", "The slab is bare and stoichiometric. A learned potential (PET-OMat) chose its cut and starting positions, from which r²SCAN+rVV10 relaxed it, with its middle held. A reconstruction may have been missed.", "The remaining notes are on the crystal's structure and ground state.", "The gap in r²SCAN+rVV10 is typically 20 to 30% too narrow, by our tests."], "structure": {"cell": {"a": 9.18}, "sites": [["Sr", "4a", 0.0658, 0.0658, 0.0658], ["Sr", "4a", 0.5692, 0.5692, 0.5692], ["Sr", "4a", 0.8138, 0.8138, 0.8138], ["La", "4a", 0.3126, 0.3126, 0.3126], ["P", "12b", 0.0079, 0.2505, 0.3783]], "relaxed_in": "r²SCAN+rVV10", "starting_structure": "a guess, made by putting other elements into another crystal's structure, and relaxing or resizing it with learned potentials", "slab": {"atoms": 84, "thickness_A": 19.5, "surface_cell": {"a": 9.18, "b": 12.98, "gamma": 90.0}}}, "values": {"surface_energy_J_per_m2": 1.08, "ionisation_energy_eV": 3.72, "electron_affinity_eV": 2.22, "ionisation_energy_hse06_eV": 3.83, "electron_affinity_hse06_eV": 2.0, "gap_at_face_eV": 0.59, "filled_surface_states_above_valence_top_eV": 0.23, "empty_surface_states_below_conduction_bottom_eV": 0.68, "tensile_surface_stress_averaged_over_directions_N_per_m": -0.5, "outer_atoms_move_out_from_slab_middle_A": {"P": -0.23}}, "ground_state": {"method": "r²SCAN+rVV10", "program": "dft", "energy_above_hull_meV_per_atom": 7, "magnetic_order": "none"}, "notes_on_the_results": {"notes": ["The cut breaks 16.8 Sr–P (3.03 to 3.37 Å) and 3.4 La–P (2.92 to 3.41 Å) bonds per nm², besides 1.7 Sr–La (3.62 Å) contacts, for the two new faces together.", "Another cut of this face gives 1.07 J/m².", "The remaining notes are on the crystal's structure and ground state.", "The crystal lies 7 meV per atom above another structure of this formula, one from our own calculations in space group R3c."]}, "run_times": {"this_property": ["The learned potential PET-OMat, first guess at the structure, which DFT may not use (28 atoms): 10 s on 4 vCPUs (AMD EPYC).", "The learned potential PET-OMat, screening and relaxations of candidate slabs, 6 runs: from 83 s (at most 128 atoms, 1 face) to 6.6 min (at most 128 atoms, 9 faces) on 16 vCPUs, summing to 17 min.", "r²SCAN+rVV10 relaxation in a fixed cell, 11 runs (cell with vacuum): from 38 s (56 atoms, 4 k-points, 6 steps) to 7.0 min (140 atoms, 6 k-points, 9 steps) on 16 vCPUs (AMD EPYC), summing to 22 min.", "r²SCAN+rVV10 single point, 21 runs: from 18 s (56 atoms, 4 k-points, cell with vacuum) to 4.4 min (140 atoms, 8 k-points, cell with vacuum) on 16 vCPUs (AMD EPYC), summing to 29 min.", "r²SCAN+rVV10 single point, 2 runs (28 atoms): 22 s (3×3×3 k-mesh) and 41 s (20 k-points) on 4 vCPUs (AMD EPYC).", "r²SCAN+rVV10 single point with band energies, 5 runs (cell with vacuum): from 2.4 min (84 atoms, 9 k-points, bands at 12 k-points) to 6.2 min (140 atoms, 8 k-points, bands at 9 k-points) on 16 vCPUs (AMD EPYC), summing to 22 min.", "r²SCAN+rVV10 single point with band energies (28 atoms, 3×3×3 k-mesh, bands at 1 k-point): 20 s on 4 vCPUs (AMD EPYC).", "HSE06 single point, 6 runs: from 29 s (28 atoms, 3×3×3 k-mesh) to 3.0 min (84 atoms, 2 k-points, cell with vacuum) on 16 vCPUs (AMD EPYC), summing to 13 min.", "Together these used 28 vCPU-hours.", "These runs were for 7 cuts of its faces together."]}}